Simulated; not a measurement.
{"formula": "MnWO4", "space_group": "P2/c", "property": "relaxed structure and formation energy", "method": {"name": "r²SCAN+U (U = 1.7 eV on Mn and 3 eV on W)", "program": "dft", "known_error": "On oxides and halides with a U in our tests, it missed measured formation enthalpies by 0.03 eV per atom and volumes by 1% on average."}, "notes": ["A learned potential took the relaxation's first steps, and DFT finished it. No distortion of lower symmetry was looked for, except any that an order of spins or orbitals brings, so the crystal may be unstable against one.", "The values with spin–orbit coupling rest on a further run, with no atom moved and the spins started along c. All the others leave it out.", "The hull is built from a list of measured and predicted phases of these elements, in the same method. Most of those were relaxed by a learned potential and then loosely by DFT, which in a few left the potential's cell as it was.", "The energies of the metals with a U, and of O₂, F₂ and Cl₂, each have a shift that is fitted to measured formation enthalpies.", "A label such as O1 counts that element's sites, in the structure's order.", "The formation energy is relative to Mn's fitted energy, W's fitted energy and O₂'s fitted energy.", "Its gap is called direct or indirect in the zone of the magnetic cell, which is twice as large as the crystal's primitive cell and folds its bands.", "The formation energy isn't corrected for spin–orbit coupling.", "In our tests on oxides of divalent Mn or Ni, the gap in r²SCAN with a U was mostly too narrow, by up to 1.8 eV.", "r²SCAN+U can choose the wrong magnetic order, or give one to a crystal that really has none."], "caution": "Some of these results are doubtful; see the notes after them.", "values": {"formation_energy_eV_per_atom": -2.255, "energy_above_hull_meV_per_atom": 0, "band_gap_eV": 2.58, "gap_is_direct": false, "least_direct_gap_eV": 2.68, "density_g_per_cm3": 7.23, "volume_Å3_per_atom": 11.6, "magnetic_order": "antiferromagnetic", "kind_of_order_is_decided_in_this_method": true, "net_moment_μB_per_formula_unit": 0.0, "band_gap_with_spin_orbit_eV": 2.55, "dimensions_of_bonding": 3, "is_polar": false, "nearest_neighbours_Å": {"W–O": 1.79, "Mn–O": 2.11}, "neighbours": {"Mn": "6 O (2 at 2.11, 2 at 2.15 and 2 at 2.27 Å) [MnO₆ octahedron, angles 77 to 108°]", "W": "6 O (2 at 1.79, 2 at 1.91 and 2 at 2.14 Å) [WO₆ octahedron, uneven bonds, angles 73 to 103°]", "O1": "1 W at 1.79 Å and 2 Mn at 2.15 and 2.27 Å", "O2": "2 W at 1.91 and 2.14 Å and 1 Mn at 2.11 Å"}, "shortest_distances_of_other_pairs_Å": {"W–W": 3.25, "Mn–Mn": 3.26, "Mn–W": 3.53}, "lowest_mixture_of_other_formulas": [{"formula": "Mn3WO6", "space_group": "R-3", "share_of_atoms": 0.556, "formation_energy_eV_per_atom": -2.126, "structure_is_from": "the Materials Project"}, {"formula": "WO3", "space_group": "Pbcn", "share_of_atoms": 0.444, "formation_energy_eV_per_atom": -2.2, "structure_is_from": "the Materials Project"}], "energy_above_that_mixture_meV_per_atom": -96}, "measured": ["Measured at an unlisted temperature: a = 4.828 Å, b = 5.761 Å, c = 4.997 Å and β = 91.14° (Zeitschrift für Kristallographie 207, 193, 1993; COD 9013908). The relaxed volume is 0.1% larger. In the measured cell, the relaxed fractional coordinates put every atom within 0.02 Å of its measured place.", "The measured magnetic order is antiferromagnetic, in a collinear up-up-down-down pattern, at low temperature (quoted by Meddar et al., arXiv:1012.0251, 2010).", "The measured ordered moment of its Mn atoms is 4.6 μB, at a low temperature, by neutron powder diffraction, on a polycrystal (quoted by Zajdel et al., Physical Review B, 2017).", "The measured Néel temperature is 13.5 K, by neutron diffraction (Lautenschlager et al., Physical Review B, 1993).", "The measured Weiss temperature is about −71 K, from the susceptibility above 150 K, on a powder (Meddar et al., arXiv:1012.0251, 2010).", "The measured Weiss temperature is −78 K, along a, from the magnetic susceptibility, on a single crystal (Taniguchi et al., arXiv:cond-mat/0607481, 2006). In this crystal's measurements the axes have been renamed where needed, so that a, b and c should be those of about 4.83, 5.76 and 5.00 Å. The papers and the calculated cell may name them otherwise.", "The measured bulk modulus is 131 GPa, by diffraction under pressure, on a single crystal (quoted by Ruiz-Fuertes et al., arXiv:0911.5609, 2009).", "The measured hardness is 3.64 GPa, a Vickers hardness, under 0.98 N, on the hardest face, by microindentation, on a natural single crystal (Young, thesis, 1961).", "The measured standard entropy is 22.08 J/(K·mol of atoms), at 298.15 K, from a compilation of selected values (assessed by Robie and Hemingway, U.S. Geological Survey Bulletin 2131, 1995).", "The measured highest Raman-active phonon that isn't an LO mode is 885 cm⁻¹, by Raman scattering (quoted by Ruiz-Fuertes et al., arXiv:1107.0160, 2011).", "The measured static permittivity is 14.9, along b, at 10 K, by infrared reflectivity, on a single crystal (Möller et al., arXiv:1406.6313, 2014). In this crystal's measurements the axes have been renamed where needed, so that a, b and c should be those of about 4.83, 5.76 and 5.00 Å. The papers and the calculated cell may name them otherwise.", "A real order can be non-collinear, or repeat over a longer distance than any of the few arrangements that are calculated.", "An ordered moment that is measured by neutrons includes the orbital part, and in an antiferromagnet is lowered by zero-point fluctuations of the spins, while a calculated one is the spin within a sphere.", "Measured: density 7.228 g/cm³ (huebnerite (wolframite type), 298 K, X-ray density, X-ray diffraction).", "Measured: density 7.2 g/cm³ (monoclinic, 298 K).", "Measured: density 7.12 g/cm³ (huebnerite, natural mineral).", "Measured: formation enthalpy -1305 kJ/mol (monoclinic, 298 K).", "Measured: volume 11.58 Å³/atom (diffraction).", "Measured: volume 11.53 Å³/atom (diffraction)."], "structure": {"cell": {"a": 4.824, "b": 5.771, "c": 5, "beta": 91.1}, "sites": [["Mn", "2e", 0, 0.1816, 0.25], ["W", "2f", 0.5, 0.6799, 0.25], ["O", "4g", 0.2483, 0.1263, 0.6048], ["O", "4g", 0.2898, 0.3969, 0.0578]], "relaxed_in": "r²SCAN+U (U = 1.7 eV on Mn and 3 eV on W)", "before_relaxation": {"source": "a measured one from the Crystallography Open Database", "space_group": "P2/c", "cell": {"a": 4.828, "b": 5.761, "c": 4.997, "beta": 91.14}, "sites": [["Mn", "2e", 0, 0.1849, 0.25], ["W", "2f", 0.5, 0.68, 0.25], ["O", "4g", 0.25, 0.125, 0.608], ["O", "4g", 0.289, 0.398, 0.059]]}}, "notes_on_the_results": {"notes": ["One compound that might be among its lowest competing phases, W₂₅O₇₃ (from the Materials Project, space group P2/c, with 196 atoms in its primitive cell), went uncalculated, so the energy above the hull may be too low.", "Another structure of this formula, one from the Materials Project in space group I-4m2, lies 124 meV per atom above the crystal.", "The relaxed crystal is itself among the listed phases, one from the Materials Project, and the Materials Project or the COD lists a sample in its space group.", "Occupations of the d shells' natural orbitals, out of 1 for each spin, with U = 1.7 eV on Mn and 3 eV on W: Mn, majority 1.00 × 2, 0.99, 0.98, 0.97 and minority 0.09, 0.08, 0.03 × 2, 0.02; W, 0.39 × 2, 0.35, 0.34, 0.32 in both spins."]}, "run_times": {"relaxation_and_ground_state": ["r²SCAN+U single point, 14 runs (spin-polarised): from 18 s (12 atoms, 72 k-points, light settings) to 41 s (24 atoms, 24 k-points) on 4 vCPUs, summing to 6.9 min.", "r²SCAN+U single point, 7 runs (spin-polarised): from 5 s (24 atoms, 36 k-points, light settings) to 65 s (12 atoms, 300 k-points) on 16 vCPUs, summing to 2.4 min.", "r²SCAN+U relaxation (12 atoms, 72 k-points, spin-polarised, 8 steps): 32 s on 16 vCPUs (Intel Xeon).", "r²SCAN+U single point with band energies, 3 runs (24 atoms, 150 k-points, spin-polarised): from 24 s (bands at 25 k-points) to 96 s (bands at 95 k-points) on 16 vCPUs (Intel Xeon), summing to 2.6 min.", "r²SCAN+U+SOC single point with band energies (24 atoms, 24 k-points, bands at 17 k-points): 14 s on one H100 GPU.", "Together these used 1.9 vCPU-hours and 14 s of an H100."]}}